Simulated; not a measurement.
{"formula": "IrCuSn4", "space_group": "I4_1/amd", "property": "relaxed structure and formation energy", "method": {"name": "r²SCAN", "program": "dft", "known_error": "On alloys and other crystals with few anions or none in our tests, it missed measured formation enthalpies by 0.05 eV per atom and volumes by 1.5% on average. Its competing phases and elements may have used any of our builds. Put on one zero, their energies agreed within 0.13 meV per atom in nine of ten, but about one magnetic run in fifty ended in another state."}, "notes": ["A learned potential took the relaxation's first steps, and DFT finished it. No distortion of lower symmetry was looked for, except any that an order of spins or orbitals brings, so the crystal may be unstable against one.", "The values with spin–orbit coupling rest on a further run, with no atom moved. All the others leave it out.", "The hull is built from a list of measured and predicted phases of these elements, in the same method. Most of those were relaxed by a learned potential and then loosely by DFT, which in a few left the potential's cell as it was.", "In our tests the cohesive energies of 22 transition metals missed by 0.4 eV per atom on average, and a compound carries its elements' errors in proportion.", "The states at the Fermi level are averaged over about 0.1 eV.", "The formation energy is relative to fcc Ir, fcc Cu and grey Sn.", "Our list of phases has no other structure of this formula, so none was compared.", "r²SCAN puts grey tin, the reference for Sn, about 0.1 eV per atom too far below white tin, the metal (against the real difference in Mehl et al., arXiv:2010.07168). So a metal's formation energy can be about 0.1 eV too high for each Sn atom, as our fit to measured intermetallics also finds, with a wide scatter. That changes its energy above the hull only where elemental Sn is a competing phase."], "values": {"formation_energy_eV_per_atom": -0.103, "energy_above_hull_meV_per_atom": 46, "cohesive_energy_eV_per_atom": 4.11, "band_gap_eV": 0.0, "states_at_fermi_level_per_eV_per_atom": 0.29, "unenhanced_sommerfeld_coefficient_mJ_per_K2_per_mol_of_atoms": 0.68, "density_g_per_cm3": 9.33, "volume_Å3_per_atom": 21.68, "magnetic_order": "none", "formation_energy_with_spin_orbit_eV_per_atom": -0.094, "band_gap_with_spin_orbit_eV": 0.0, "states_at_fermi_level_with_spin_orbit_per_eV_per_atom": 0.28, "dimensions_of_bonding": 3, "is_polar": false, "nearest_neighbours_Å": {"Cu–Sn": 2.76, "Ir–Sn": 2.77}, "neighbours": {"Ir": "8 Sn at 2.77 Å [cube]", "Cu": "8 Sn at 2.76 Å [cube]", "Sn": "2 Cu at 2.76 Å, 2 Ir at 2.77 Å and 6 Sn at 3.17 to 3.21 Å"}, "lowest_mixture_of_other_formulas": [{"formula": "IrSn2", "space_group": "Fm-3m", "share_of_atoms": 0.5, "formation_energy_eV_per_atom": -0.298, "structure_is_from": "the Materials Project"}, {"formula": "Sn", "share_of_atoms": 0.333}, {"formula": "Cu", "share_of_atoms": 0.167}], "energy_above_that_mixture_meV_per_atom": 46}, "structure": {"origin_choice": 2, "cell": {"a": 6.368, "c": 12.831}, "sites": [["Ir", "4a", 0, 0.75, 0.125], ["Cu", "4b", 0, 0.25, 0.375], ["Sn", "16f", 0.2513, 0, 0]], "relaxed_in": "r²SCAN", "before_relaxation": {"source": "a calculated one from the Alexandria database", "space_group": "I4_1/amd", "origin_choice": 2, "cell": {"a": 6.45, "c": 12.987}, "sites": [["Ir", "4a", 0, 0.75, 0.125], ["Cu", "4b", 0, 0.25, 0.375], ["Sn", "16f", 0.2499, 0, 0]]}}, "notes_on_the_results": {"notes": ["No lower state came from starting with parallel or opposed spins.", "Its electrons could fill whole bands, but these overlap the next by at least 1.73 eV."]}, "run_times": {"relaxation_and_ground_state": ["The learned potential PET-MAD, first guess at the structure, which DFT may not use (12 atoms): 14 s on 4 vCPUs (AMD EPYC).", "r²SCAN single point, 8 runs (12 atoms): from 14 s (147 k-points, light settings) to 41 s (147 k-points, spin-polarised, light settings) on 4 vCPUs (Intel Xeon), summing to 3.3 min.", "r²SCAN single point, 3 runs (24 atoms, 64 k-points, spin-polarised, light settings): 27 to 39 s each on 16 vCPUs (Intel Xeon), summing to 1.7 min.", "r²SCAN relaxation (12 atoms, 147 k-points, 4 steps): 10 s on 16 vCPUs (Intel Xeon).", "r²SCAN single point with band energies (12 atoms, 200 k-points, bands at 99 k-points): 8 s on 16 vCPUs (AMD EPYC).", "r²SCAN single point with density of states (12 atoms, 75 k-points, 600-point k-mesh for the density of states): 31 s on 4 vCPUs (Intel Xeon).", "r²SCAN+SOC single point with density of states (12 atoms, 75 k-points, 600-point k-mesh for the density of states): 38 s on 16 vCPUs (Intel Xeon).", "Together these used 59 vCPU-minutes."]}}